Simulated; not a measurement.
{"formula": "Ru4Si3", "space_group": "Pnma", "property": "lattice thermal conductivity", "of": {"temperature_K": 600}, "method": {"name": "the phonons' Boltzmann equation with three-phonon, four-phonon and isotope scattering but none by electrons, and wave-like tunnelling between branches, on forces from r²SCAN", "program": "The DFT code, phono3py 4.13 and FourPhonon 1.3, with our own scripts for the force constants", "known_error": "In our test on six metals, against the lattice's part in published calculations that have the electrons' scattering, three came within 15% and three were about 2 to 4 times too high, and four carbides and nitrides that we checked for their high values were 4 to 9 times too high."}, "notes": ["The conductivity is a mean over directions, for the perfect lattice as it is at 0 K, whether or not that survives to this temperature.", "The force constants were fitted to the forces in 50 randomly displaced supercells, without the long-range forces of Born charges, which need a gap.", "In r²SCAN the crystal has no gap, or one of under 0.1 eV. Heat that electrons carry, which is most of a good metal's, is left out, and so is their scattering of phonons. In our test, InAs, InSb and black phosphorus, whose calculated gaps are under 0.1 eV, came within 13% of their measured conductivities. Cu, TiC and θ-TaN came within 15% of the lattice's part in published calculations that have that scattering, but W was 4 times as high. Al was about 2 to 3.5 times as high as published even without it. TiN, HfN, TaC and NbC, which were checked for their high values, were 4 to 9 times as high as published lattice parts.", "The strongest bonds set the cubic forces' share, which says little of a loosely held atom.", "The carriers' medians are weighted by the heat that each mode carries, and that of the free path needn't be the product of the other two. These medians follow whichever modes still carry the heat, so more scattering can raise them.", "Branches are counted from the lowest at each wavevector.", "The phonons' mesh has 189 wavevectors, and a listed mode's share of the heat is that of all its equivalent wavevectors together. The modes nearest Γ also stand for the longer waves that the mesh misses, so their shares, and those of the lowest frequencies, depend on the mesh.", "Tunnelling between branches is in the conductivity, and is left out of the shares of the heat and of the medians.", "The grains' walls are taken to scatter every phonon. The values by axis within one grain have the bulk crystal's tunnelling.", "An element's sites are numbered in the order in which the structure lists them.", "The heat capacity and the diffusivity too are the vibrations' alone.", "The supercells' electrons are smeared by 0.2 eV, which weakens any anomaly that comes from the Fermi surface.", "Wavevectors q are in the reciprocal axes of the conventional cell."], "caution": "Some of these results are doubtful; see the notes after them.", "values": {"conductivity_W_per_m_K": 2.0, "conductivity_by_axis_W_per_m_K": {"a": 2.0, "b": 2.2, "c": 1.8}, "isotopically_pure_conductivity_W_per_m_K": 2.0, "conductivity_in_100_nm_grains_W_per_m_K": 1.8, "conductivity_by_axis_within_one_100_nm_grain_W_per_m_K": {"a": 1.8, "b": 2.0, "c": 1.6}, "frequency_below_which_heat_is_carried_in_100_nm_grains_cm-1": {"50%": 76, "90%": 198}, "percent_of_heat_by_the_lowest_three_branches_in_100_nm_grains": 40, "lattice_thermal_diffusivity_mm2_per_s": 0.63, "isochoric_heat_capacity_MJ_per_m3_K": 3.16, "heat_carriers": {"median_free_path_nm": 9.4, "median_speed_km_per_s": 3.1, "median_lifetime_ps": 2.6, "percent_of_heat_capacity_that_carries_half_the_heat": 0.56}, "frequency_below_which_heat_is_carried_cm-1": {"50%": 72, "90%": 189}, "percent_of_heat_by_frequency_cm-1": {"0 to 25": 5, "25 to 50": 27, "50 to 75": 20, "75 to 100": 16, "100 to 125": 7, "125 to 150": 7, "150 to 175": 5, "175 to 200": 3, "200 to 225": 3, "225 to 250": 2, "over 250": 3}, "percent_of_heat_by_branch": {"1": 15, "2": 18, "3": 11, "4": 9, "5": 10, "6": 2, "7 to 84": 34}, "modes_that_carry_the_most_heat": [{"branch": 5, "at": "q = (0, 1/9, 1/3)", "equivalent_wavevectors": 4, "frequency_cm-1": 76, "speed_km_per_s": 5.9, "lifetime_ps": 4.6, "percent_of_heat": 5.0}, {"branch": 4, "at": "q = (0, 1/9, 0)", "equivalent_wavevectors": 2, "frequency_cm-1": 62, "speed_km_per_s": 5.9, "lifetime_ps": 4.3, "percent_of_heat": 3.0}, {"branch": 2, "at": "q = (1/7, 0, 1/3)", "equivalent_wavevectors": 4, "frequency_cm-1": 44, "speed_km_per_s": 3.8, "lifetime_ps": 6.5, "percent_of_heat": 2.9}, {"branch": 3, "at": "q = (0, 0, 1/3)", "equivalent_wavevectors": 2, "frequency_cm-1": 37, "speed_km_per_s": 5.4, "lifetime_ps": 7.7, "percent_of_heat": 2.8}, {"branch": 2, "at": "q = (1/7, 0, 0)", "equivalent_wavevectors": 2, "frequency_cm-1": 38, "speed_km_per_s": 4.0, "lifetime_ps": 8.7, "percent_of_heat": 2.8}, {"branch": 2, "at": "q = (0, 0, 1/3)", "equivalent_wavevectors": 2, "frequency_cm-1": 25, "speed_km_per_s": 3.8, "lifetime_ps": 15, "percent_of_heat": 2.7}, {"branch": 5, "at": "q = (1/7, 0, 1/3)", "equivalent_wavevectors": 4, "frequency_cm-1": 66, "speed_km_per_s": 5.1, "lifetime_ps": 3.4, "percent_of_heat": 2.7}, {"branch": 2, "at": "q = (0, 1/9, 0)", "equivalent_wavevectors": 2, "frequency_cm-1": 37, "speed_km_per_s": 3.9, "lifetime_ps": 8.8, "percent_of_heat": 2.6}], "heat_capacity_weighted_anharmonic_linewidth_percent_of_frequency": 5.3, "cubic_forces_at_classical_thermal_displacements_percent_of_harmonic": 23, "four_phonon_percent_of_heat_carrying_phonons_scattering": 13, "tunnelling_percent_of_conductivity": 34}, "structure": {"cell": {"a": 5.177, "b": 4.008, "c": 17.13}, "sites": [["Ru", "4c", 0.0094, 0.25, 0.1067], ["Ru", "4c", 0.1733, 0.25, 0.5294], ["Ru", "4c", 0.3414, 0.25, 0.8361], ["Ru", "4c", 0.346, 0.25, 0.2358], ["Si", "4c", 0.0043, 0.25, 0.3965], ["Si", "4c", 0.1506, 0.25, 0.9664], ["Si", "4c", 0.377, 0.25, 0.69]], "relaxed_in": "r²SCAN", "starting_structure": "a calculated one from the Materials Project"}, "ground_state": {"method": "r²SCAN", "program": "dft", "energy_above_hull_meV_per_atom": 11, "magnetic_order": "none"}, "notes_on_the_results": {"notes": ["The conductivity would be 11% higher without four-phonon scattering, and unchanged in the relaxation-time approximation.", "Our own correction for the longest sound waves, which phono3py's mesh samples poorly, gives 11% of the conductivity.", "Tunnelling isn't calculated again for the mean values without four-phonon scattering, with one isotope of each element and in grains, but is held at 0.68 W/(m K).", "By the fitted force constants, the lowest optical mode at Γ is 71 cm⁻¹, moving the atoms mostly along b, with 86% of its kinetic energy on Ru (42% on Ru4 and 31% on Ru3) and 14% on Si; and the lowest mode of the waves that double the cell, at q = (0, 0, 1/2), is 37 cm⁻¹, moving the atoms mostly along b, with 83% of its kinetic energy on Ru (21% on Ru2 and 21% on Ru4) and 17% on Si. Under 40 cm⁻¹ the fit can be off by tens of cm⁻¹, and can hide a weak instability.", "At 600 K its phonons are strongly damped. Heat then also shifts their frequencies, which is left out, and can change the value by a third or more.", "A separate calculation of its harmonic spectrum, by frozen waves, found no imaginary mode at its own wavevectors."]}, "run_times": {"this_property": ["Drawing of randomly displaced supercells: 2 s on 4 vCPUs (AMD EPYC).", "r²SCAN single point, 54 runs: from 54 s (84 atoms, 24 k-points) to 3.2 min (140 atoms, 24 k-points) on 16 vCPUs (AMD EPYC), summing to 96 min.", "phono3py and FourPhonon, phonon Boltzmann transport with three-phonon scattering and randomly sampled four-phonon processes, after a fit of force constants to given forces (28 atoms, 189 three-phonon q-points): 5.2 min on 16 vCPUs (AMD EPYC).", "Together these used 27 vCPU-hours."]}}